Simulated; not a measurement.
{"formula": "Ga2SeS2", "space_group": "Imm2", "property": "lattice thermal conductivity", "of": {"temperature_K": 600}, "method": {"name": "the phonons' Boltzmann equation with three-phonon, four-phonon and isotope scattering, and wave-like tunnelling between branches, on forces from r²SCAN", "program": "The DFT code, phono3py 4.13 and FourPhonon 1.3, with our own scripts for the force constants", "known_error": "In our test of r²SCAN near 300 K on 44 crystals that are bonded in three dimensions, it lay typically 13% above single crystals' measured values and 50% above polycrystals', and one in ten was off by a factor of 2."}, "notes": ["The crystal is taken as perfectly ordered, and any mixing of its elements on one kind of site, as in a solid solution, would usually lower the conductivity, and greatly if their masses differ widely.", "The conductivity is a mean over directions, for the perfect lattice as it is at 0 K, whether or not that survives to this temperature.", "The force constants were fitted to the forces in 218 randomly displaced supercells, with Born charges found by perturbation theory with r²SCAN.", "The strongest bonds set the cubic forces' share, which says little of a loosely held atom.", "The carriers' medians are weighted by the heat that each mode carries, and that of the free path needn't be the product of the other two. These medians follow whichever modes still carry the heat, so more scattering can raise them.", "The carriers' speed along a direction is only its part that way, and the figures that name no direction are of the mean.", "Branches are counted from the lowest at each wavevector.", "The phonons' mesh has 2,470 wavevectors, and a listed mode's share of the heat is that of all its equivalent wavevectors together. The modes nearest Γ also stand for the longer waves that the mesh misses, so their shares, and those of the lowest frequencies, depend on the mesh. The four-phonon rates are sampled at random, so the lifetime and share of a mode that is scattered mostly that way can be far off.", "Tunnelling between branches is in the conductivity, and is left out of the shares of the heat and of the medians.", "Wavevectors q are in the reciprocal axes of the conventional cell. After ≡ comes the shortest equivalent one.", "The remaining notes are on the crystal's structure and ground state.", "The gap in r²SCAN is typically 20 to 30% too narrow, by our tests."], "caution": "Some of these results are doubtful; see the notes after them.", "structure": {"cell": {"a": 3.703, "b": 11.458, "c": 5.411}, "sites": [["Ga", "4d", 0, 0.1619, 0], ["Se", "2a", 0, 0, 0.2591], ["S", "4d", 0, 0.3308, 0.2391]], "relaxed_in": "r²SCAN", "starting_structure": "a calculated one, made by putting other elements into a structure from the Materials Project or the Crystallography Open Database and relaxing it with the learned potential PET-OMat"}, "values": {"conductivity_W_per_m_K": 4.7, "conductivity_by_axis_W_per_m_K": {"a": 7.4, "b": 3.7, "c": 2.9}, "isotopically_pure_conductivity_W_per_m_K": 4.7, "conductivity_in_100_nm_grains_W_per_m_K": 3.3, "conductivity_by_axis_within_one_100_nm_grain_W_per_m_K": {"a": 5.8, "b": 2.5, "c": 1.8}, "frequency_below_which_heat_is_carried_in_100_nm_grains_cm-1": {"50%": 63, "90%": 118}, "percent_of_heat_by_the_lowest_three_branches_in_100_nm_grains": 70, "lattice_thermal_diffusivity_mm2_per_s": 2.7, "isochoric_heat_capacity_MJ_per_m3_K": 1.76, "heat_carriers": {"median_free_path_nm": 21, "median_speed_km_per_s": 2.2, "median_lifetime_ps": 10.0, "percent_of_heat_capacity_that_carries_half_the_heat": 2.4}, "heat_carriers_along_the_best_direction": {"median_speed_km_per_s": 1.9, "median_lifetime_ps": 6.9, "percent_of_heat_capacity_that_carries_half_the_heat": 2.7}, "heat_carriers_along_the_worst_direction": {"median_speed_km_per_s": 1.7, "median_lifetime_ps": 21, "percent_of_heat_capacity_that_carries_half_the_heat": 0.37}, "frequency_below_which_heat_is_carried_cm-1": {"50%": 52, "90%": 108}, "percent_of_heat_by_frequency_cm-1": {"0 to 20": 11, "20 to 40": 25, "40 to 60": 23, "60 to 80": 17, "80 to 100": 10, "100 to 120": 6, "120 to 140": 3, "over 140": 4}, "percent_of_heat_by_branch": {"1": 27, "2": 25, "3": 24, "4": 10, "5": 4, "6": 5, "7 to 15": 4}, "modes_that_carry_the_most_heat": [{"branch": 3, "at": "q = (0, 1/5, 0)", "equivalent_wavevectors": 2, "frequency_cm-1": 23, "speed_km_per_s": 3.8, "lifetime_ps": 86, "percent_of_heat": 1.8}, {"branch": 3, "at": "q = (1/19, 1/5, 0)", "equivalent_wavevectors": 4, "frequency_cm-1": 27, "speed_km_per_s": 4.2, "lifetime_ps": 42, "percent_of_heat": 1.6}, {"branch": 3, "at": "q = (0, 0, 1/13)", "equivalent_wavevectors": 2, "frequency_cm-1": 16, "speed_km_per_s": 3.4, "lifetime_ps": 120, "percent_of_heat": 1.5}, {"branch": 3, "at": "q = (1/19, 1/5, 1/13)", "equivalent_wavevectors": 8, "frequency_cm-1": 35, "speed_km_per_s": 3.6, "lifetime_ps": 27, "percent_of_heat": 1.4}, {"branch": 2, "at": "q = (1/19, 1/5, 0)", "equivalent_wavevectors": 4, "frequency_cm-1": 23, "speed_km_per_s": 3.0, "lifetime_ps": 61, "percent_of_heat": 1.2}, {"branch": 3, "at": "q = (0, 1/5, 1/13)", "equivalent_wavevectors": 4, "frequency_cm-1": 32, "speed_km_per_s": 4.1, "lifetime_ps": 33, "percent_of_heat": 1.2}, {"branch": 1, "at": "q = (1/19, 1/5, 1/13)", "equivalent_wavevectors": 8, "frequency_cm-1": 17, "speed_km_per_s": 2.3, "lifetime_ps": 58, "percent_of_heat": 1.1}, {"branch": 3, "at": "q = (1/19, 0, 0)", "equivalent_wavevectors": 2, "frequency_cm-1": 25, "speed_km_per_s": 4.9, "lifetime_ps": 40, "percent_of_heat": 1.1}], "heat_capacity_weighted_anharmonic_linewidth_percent_of_frequency": 2.2, "cubic_forces_at_classical_thermal_displacements_percent_of_harmonic": 25, "four_phonon_percent_of_heat_carrying_phonons_scattering": 24, "tunnelling_percent_of_conductivity": 2}, "ground_state": {"method": "r²SCAN", "program": "dft", "energy_above_hull_meV_per_atom": 15, "magnetic_order": "none"}, "notes_on_the_results": {"notes": ["The conductivity would be 46% higher without four-phonon scattering, and 3% lower in the relaxation-time approximation.", "Our own correction for the longest sound waves, which phono3py's mesh samples poorly, gives 8% of the conductivity.", "The grains' walls are taken to scatter every phonon. The conductivity in grains includes 0.11 W/(m K) of tunnelling, which was calculated again with the walls' scattering added to the modes' widths. The values by axis within one grain include tunnelling.", "By the fitted force constants, the lowest optical mode at Γ is 52 cm⁻¹, moving the atoms mostly along a, with 72% of its kinetic energy on Se and 20% on Ga; and the lowest mode of the waves that double the cell, at the zone-boundary point q = (0, 0, 1) ≡ (0, 1, 0), is 38 cm⁻¹, moving the atoms mostly along a, with 69% of its kinetic energy on Ga and 31% on S. Under 40 cm⁻¹ the fit can be off by tens of cm⁻¹, and can hide a weak instability. A mode can be low because its atoms are heavy, so these shares needn't show which atom is held most loosely.", "A separate calculation of its harmonic spectrum, by frozen waves, found no imaginary mode at its own wavevectors.", "The remaining notes are on the crystal's structure and ground state.", "The crystal lies 15 meV per atom above another structure of this formula, one built by analogy with a form of Ga₂TeS₂, in space group I4_1md."]}, "run_times": {"this_property": ["Drawing of randomly displaced supercells: 1 s on 4 vCPUs (AMD EPYC).", "r²SCAN single point, 214 runs: from 13 s (20 atoms, 12 k-points) to 68 s (30 atoms, 12 k-points) on 4 vCPUs (Intel Xeon), summing to 1.8 h.", "r²SCAN single point, 8 runs (30 atoms): from 16 s (18 k-points) to 28 s (3×3×3 k-mesh) on 16 vCPUs (Intel Xeon), summing to 2.8 min.", "r²SCAN DFPT permittivity and Born charges with their ground state (5 atoms, 192 k-points, 768-point k-mesh for the density and further k-points of its own for the field's response): 43 s on 16 vCPUs (Intel Xeon).", "phono3py and FourPhonon, phonon Boltzmann transport with three-phonon scattering and randomly sampled four-phonon processes, after a fit of force constants to given forces (5 atoms, 2,470 three-phonon q-points): 4.4 min on 16 vCPUs (AMD EPYC).", "Together these used 9.2 vCPU-hours."]}}